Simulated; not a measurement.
{"formula": "BaCuIn4", "space_group": "Cmcm", "property": "optical response and colour of a metal", "method": {"name": "r²SCAN", "program": "dft", "known_error": "In our tests on 21 metals, its reflectance near 633 nm missed the measured one by 4 percentage points in the median, but by 19 to 28 in copper, TiN and AuAl₂, and in an earlier test by 38 in VN."}, "notes": ["The spectrum is that of independent particles, without local fields or spin–orbit coupling. The free electrons' damping isn't calculated, but taken as 0.1 eV. The transitions between bands are smeared by 0.1 eV, and their lifetimes, which would smooth peaks and dips, are left out.", "A reflectance is a flat surface's at normal incidence, and the colour is that of its mirror reflection in daylight. They and ε are means over polarisations. The film is free-standing and has that mean ε, and the sunlight is AM1.5G. The sphere is far smaller than the wavelength, and a value for a range is a mean over photon energy.", "The lowest plasmon is taken as the first energy at which ε₁ rises through zero with an ε₂ under 2, or under 5 if that zero is sharp. The strongest peak of energy loss can lie far higher. Over 8 eV ε₁ often grazes zero, so the plasmon can be many eV wide, and another zero could have counted. Its energy hasn't been tested against measurement."], "structure": {"cell": {"a": 4.642, "b": 17.645, "c": 7.534}, "sites": [["Ba", "4c", 0, 0.382, 0.25], ["Cu", "4c", 0, 0.7264, 0.25], ["In", "4a", 0, 0, 0], ["In", "4c", 0, 0.5765, 0.25], ["In", "8f", 0, 0.1893, 0.0536]], "relaxed_in": "r²SCAN", "starting_structure": "a calculated one from the Alexandria database"}, "values": {"unscreened_plasma_energy_of_free_electrons_eV": 4.65, "least_unscreened_plasma_energy_over_polarisations_eV": 4.23, "polarisation_of_plasmon_and_onset": "along a", "lowest_plasmon_eV": 10.97, "interband_onset_eV": null, "reflectance_percent": {"450 nm": 66, "550 nm": 69, "633 nm": 72, "650 nm": 73}, "permittivity_at_633_nm": {"ε1": -17, "ε2": 20}, "interband_ε2": {"0.5 eV": 100, "0.75 eV": 70, "1 eV": 52, "1.25 eV": 48, "1.5 eV": 35, "2 eV": 18, "3 eV": 10, "5 eV": 4.3}, "plasmonic_quality_−ε1/ε2_at_633_nm": 0.86, "colour_CIELAB": {"L*": 87, "a*": 1, "b*": 3, "C*": 3}, "sunlight_absorbed_by_an_opaque_piece_percent": 28, "daylight_through_a_10_nm_film_percent": 22, "width_of_hyperbolic_range_eV": 0.0, "absorption_of_a_small_sphere_in_water_um2_per_um3": {"400 to 700 nm": 15, "700 to 1350 nm": 3.1}, "mean_interband_ε2_from_800_to_2500_nm": 58}, "ground_state": {"method": "r²SCAN", "program": "dft", "energy_above_hull_meV_per_atom": 79, "magnetic_order": "none"}, "notes_on_the_results": {"notes": ["The free electrons' plasma energy is 4.65 eV (5.1 along a, 4.2 along b and 4.6 along c). The plasmon is given for light polarised along a, where the crystal conducts best. With the transitions between bands, the lowest plasmon lies at 10.97 eV, where that polarisation's ε₁ rises through zero and ε₂, with the free electrons' part, is 0.38.", "For light polarised along a, the ε₂ of the transitions between bands is already over 1 at 0.3 eV, the lowest energy that is looked at, so no onset is given. A clear window, in which it stays under 1 just above the plasmon, is looked for only where the plasmon lies under 5 eV.", "At 633 nm, by axis, ε is −18 + 20i along a, −22 + 20i along b and −11 + 19i along c. Depending on the polarisation, it reflects 74% along a, 77% along b and 66% along c, a contrast of 11 points.", "The absorption of a small sphere of it in water has no strong, clear peak between 0.5 and 5 eV, but rises to 126 μm² per μm³ by 5 eV. The sphere's plasmon needs ε₁ near −3.5 and a small ε₂."]}, "run_times": {"this_property": ["r²SCAN single point with independent-particle optics (12 atoms, 200 k-points, 100-point k-mesh for the optics, 178 bands, k·p interpolation between the k-points): 3.4 min on 4 vCPUs (AMD EPYC)."]}}